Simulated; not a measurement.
{"formula": "LuWO4", "space_group": "P2/c", "property": "orbital make-up of the electronic states", "method": {"name": "r²SCAN+U (U = 3 eV on W), with Löwdin's projections of the states", "program": "our DFT code", "known_error": "In our tests on eleven compounds of Cr to Ni, VASP's U, which acts on other orbitals than our DFT code's, gave the d states 1 to 9 points more of the valence edge, in one made the lowest empty state another band's, and moved the d states' centre up by up to 0.4 eV and the anion's p down by up to 0.6 in the five where those were compared, while another choice of orbitals often changes a share by 10 to 60% of itself."}, "notes": ["Our DFT code projects the states on free atoms' orbitals, made orthogonal by Löwdin's method, and our own script averages over energy, so counts and shares are approximate.", "A shell's centre is the mean energy of the middle 80% of its filled states, over all its element's atoms, and its marks are the means around their 10% and 90% points. Its count includes its share of the bonds, so a formally empty shell has one too.", "What a shell has below the lowest energy that is counted, as in the 2s bands of N, O and F, is left out, so its count can be short.", "Energies are from the valence-band top, and states are counted down to −12 eV. A shell may have gaps between its marks, so its centre is a mean and needn't be a level. Weight in a distant band can pull a mark far out, and the centre too.", "The U lowers the filled states of the shell that it acts on and raises the empty ones, so these figures depend on its size.", "The shares of the highest filled and the lowest empty state are means over any states that are degenerate with them. Those within 0.3 eV can differ, since a flatter band nearby can outweigh that state.", "The rest of the states lies in shells that aren't named, such as most elements' outer s, or in no orbital, as between the atoms. Most metals' empty p shells aren't projected on, so their neighbours' counts and shares take in part of that weight.", "The d shell of Lu is wide enough to take in part of the neighbours' states, so its weight in the filled states can be too high.", "r²SCAN puts Lu's filled 4f levels too high, so their centre is too shallow.", "These states are calculated without spin–orbit coupling, which would split Lu 4f and W 5d.", "The remaining notes are on the crystal's structure and ground state.", "The gap in r²SCAN+U may be too narrow, but a U on Mo or W can also open a gap in a crystal that is really a metal.", "The magnetic orders were compared without spin–orbit coupling, which is strong on W, and can change which is lowest.", "r²SCAN+U can choose the wrong magnetic order, or give one to a crystal that really has none.", "A U can give moments to a compound with one d electron that really has none, as it does the metal SrVO₃, and VO₂, whose ions really pair."], "caution": "The crystal's structure or ground state is in some doubt; see the notes after the results.", "structure": {"cell": {"a": 5.07, "b": 5.38, "c": 5.214, "beta": 96.29}, "sites": [["Lu", "2e", 0, 0.2348, 0.25], ["W", "2f", 0.5, 0.6978, 0.25], ["O", "4g", 0.2422, 0.0838, 0.6012], ["O", "4g", 0.2625, 0.4353, 0.9851]], "relaxed_in": "r²SCAN+U (U = 3 eV on W)", "starting_structure": "a calculated one from the Materials Project"}, "values": {"filled_shells": {"Lu 5d": {"electrons_per_atom": 1.1, "centre_eV": -5.4, "lower_mark_eV": -7.3, "upper_mark_eV": -3.0}, "Lu 4f": {"electrons_per_atom": 14.0, "centre_eV": -3.85, "lower_mark_eV": -4.3, "upper_mark_eV": -3.4}, "W 5d": {"electrons_per_atom": 3.3, "centre_eV": -5.47, "lower_mark_eV": -7.4, "upper_mark_eV": -0.5}, "O 2p": {"electrons_per_atom": 4.9, "centre_eV": -4.78, "lower_mark_eV": -7.1, "upper_mark_eV": -2.9}}, "shares_within_0.3_eV_of_the_valence_band_top_percent": {"W 5d": 52, "O 2p": 42, "Lu 5d": 3, "Lu 4f": 1, "the rest": 3}, "shares_within_0.3_eV_of_the_conduction_band_bottom_percent": {"W 5d": 68, "O 2p": 20, "Lu 5d": 5, "the rest": 6}, "shares_of_the_highest_filled_state_percent": {"W 5d": 49, "O 2p": 47, "Lu 5d": 2, "the rest": 2}, "shares_of_the_lowest_empty_state_percent": {"W 5d": 74, "O 2p": 13, "Lu 5d": 9, "the rest": 5}}, "ground_state": {"method": "r²SCAN+U", "program": "our DFT code", "energy_above_hull_meV_per_atom": 9, "magnetic_order": "antiferromagnetic"}, "notes_on_the_results": {"notes": ["The remaining notes are on the crystal's structure and ground state.", "Learned potentials relaxed some other structures of this formula and put them higher, and DFT didn't calculate them, so one may still be lower.", "The electrons with a U may settle in several states, and this is the lowest that a search found in this cell.", "A U works against bonds between atoms of Mo or W, and favours moments in their place: in our tests with r²SCAN, it removed the pairs of MoO₂'s measured structure, and took the real La₂Mo₂O₇ from 9 to 67 meV per atom above the hull. Here such atoms have moments and lie near enough to bond, so those moments, the structure and any gap may be false, and the crystal may seem more stable than it is."]}, "run_times": {"this_property": ["Our DFT code, r²SCAN+U single point with density of states (12 atoms, 5×5×5 k-mesh, 11×11×11 k-mesh for the density of states, spin-polarised): 92 s on 16 vCPUs (AMD EPYC)."]}}